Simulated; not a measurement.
{"formula": "Tl2PaTaO8", "space_group": "Cmmm", "property": "spin–orbit splittings at the band edges", "method": {"name": "r²SCAN with spin–orbit coupling", "program": "dft", "known_error": "In our tests on 11 semiconductors with no atom heavier than tellurium, r²SCAN's split-off energies were typically 5% under the measured ones (in Carrier and Wei, arXiv:cond-mat/0403409), while its gaps are usually too narrow, and its spin splittings have had only one test against measurement (Sakano et al., arXiv:1205.3005)."}, "notes": ["The bands, and so the gap, were made self-consistent with spin–orbit coupling, with no atom moved.", "The crystal has an inversion, which with time reversal keeps every level twofold, so no band's spins are split.", "The remaining notes are on the crystal's structure and ground state.", "Few compounds of Pa have been made, so a missing competing phase is likelier than usual.", "Where empty 5f levels set the gap, that in r²SCAN can be far narrower than a hybrid functional's, and we haven't tested it against measurement.", "With spin–orbit coupling a gap in r²SCAN is usually too narrow, so it needn't be nearer the real one than the gap without."], "structure": {"cell": {"a": 6.999, "b": 7.196, "c": 6.723}, "sites": [["Tl", "4k", 0, 0, 0.2601], ["Pa", "2b", 0.5, 0, 0], ["Ta", "2c", 0.5, 0, 0.5], ["O", "4g", 0.1994, 0, 0], ["O", "4h", 0.2164, 0, 0.5], ["O", "8n", 0, 0.3223, 0.2707]], "relaxed_in": "r²SCAN", "starting_structure": "a calculated one from the Alexandria database"}, "values": {"r²SCAN_gap_without_the_coupling_eV": 2.08, "r²SCAN_gap_with_the_coupling_eV": 1.95, "valence_top_at": "Γ", "conduction_bottom_at": "Γ", "valence_spin_splitting_meV": 0, "valence_spin_splitting_coefficient_α_eV_Å": 0, "conduction_spin_splitting_meV": 0, "conduction_spin_splitting_coefficient_α_eV_Å": 0}, "ground_state": {"method": "r²SCAN", "program": "dft", "energy_above_hull_meV_per_atom": 43, "magnetic_order": "none"}, "notes_on_the_results": {"notes": ["Without the coupling, neither edge is a threefold level that lies clear of the other bands, so no split-off energy is given."]}, "run_times": {"this_property": ["r²SCAN+SOC single point with band energies (12 atoms, 72 k-points, with a search for the band edges over many further k-points): 18 s on 16 vCPUs (Intel Xeon)."]}}